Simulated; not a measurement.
{"formula": "RbTlCaCl6", "space_group": "P312", "property": "refractive index and optical absorption", "method": {"name": "r²SCAN+rVV10 by independent particles, moved to HSE06's gap, without excitons, local fields, phonons or spin–orbit coupling", "program": "dft", "known_error": "In our tests on 54 crystals with direct gaps over 1.2 eV, it missed the refractive index measured below the gap by 3% on average, while Abbe numbers were about a quarter too high, and absorption near the edge was often only half the measured."}, "notes": ["If p, d or f levels of Tl form a band edge, spin–orbit coupling mixes them, which can brighten a weak or forbidden transition, though not one that parity forbids.", "The onsets share the error of HSE06's gap. In our tests on 150 semiconductors to which it gave 1 to 4 eV, HSE06 missed the measured gap by 0.3 eV on average, and was up to about 1 eV too narrow in ionic ones.", "The remaining notes are on the crystal's structure and ground state.", "The gap of a halide in r²SCAN+rVV10 is typically 25 to 35% too narrow, by our tests."], "values": {"refractive_index_at_long_wavelengths": 1.72, "electronic_permittivity": 2.94, "refractive_index_at_589_nm": 1.76, "refractive_index_at_589_nm_by_polarisation": {"across c": 1.77, "along c": 1.74}, "birefringence_at_long_wavelengths": 0.017, "birefringence_at_589_nm": 0.021, "abbe_number": 22, "onset_of_direct_absorption_at_1_per_μm_eV": 3.89, "onset_above_band_gap_eV": 0.14, "onset_of_direct_absorption_at_10_per_μm_eV": 4.09, "direct_absorption_at_589_nm_per_μm": 0, "efficiency_of_an_ideal_solar_cell_0.5_μm_thick_by_direct_absorption_percent": 0.2}, "structure": {"cell": {"a": 6.955, "c": 6.903}, "sites": [["Rb", "1a", 0, 0, 0], ["Tl", "1d", "1/3", "2/3", 0.5], ["Ca", "1f", "2/3", "1/3", 0.5], ["Cl", "6l", 0.0132, 0.3805, 0.2794]], "relaxed_in": "r²SCAN+rVV10", "starting_structure": "a calculated one from the Alexandria database"}, "ground_state": {"method": "r²SCAN+rVV10", "program": "dft", "energy_above_hull_meV_per_atom": 27, "magnetic_order": "none"}, "notes_on_the_results": {"notes": ["Every transition is moved up by 0.80 eV, which makes the least direct gap 3.76 eV, as in HSE06. That is also its band gap, to within 0.02 eV.", "The transition across r²SCAN+rVV10's least direct gap, at Γ, is weak: its Kane energy 2|p|²/m is 0.24 eV, as a mean over polarisations (0.36 across c and 0.00 along c). That is summed over the 2 transitions within about 0.03 eV of the lowest. The first transition at that point whose mean Kane energy is 1 eV or more lies 0.26 eV higher.", "The polarisations' onsets lie close together: their spread, from where one reaches 1 per μm to where all do, is 0.07 eV.", "Up to 11 eV, the mean ε₂, smoothed by 0.1 eV, has peaks of 1.9 at 4.4 eV, 7.1 at 6.0 eV, 4.1 at 8.5 eV and 5.2 at 9.0 eV."]}, "run_times": {"this_property": ["HSE06 single point with band energies (9 atoms, 4×4×4 k-mesh, bands at 3 k-points): 21 s on 16 vCPUs (AMD EPYC).", "r²SCAN+rVV10 single point with independent-particle optics (9 atoms, 4×4×4 k-mesh, 93 bands, k·p interpolation between the k-points): 43 s on 4 vCPUs (Intel Xeon).", "r²SCAN+rVV10 single point with independent-particle optics (9 atoms, 4×4×4 k-mesh, 1 k-point for the optics, 26 empty bands): 32 s on 4 vCPUs (Intel Xeon).", "Together these used 11 vCPU-minutes."]}}